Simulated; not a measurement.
{"formula": "LaNpO5", "space_group": "C2/c", "property": "relaxed structure and formation energy", "method": {"name": "r²SCAN", "program": "dft", "known_error": "On compounds of Pa to Cm in our tests, with or without rVV10, it missed over 50 measured formation enthalpies by 0.07 to 0.08 eV per atom and 147 volumes by 2.2% on average."}, "notes": ["A learned potential took the relaxation's first steps, and DFT finished it. No distortion of lower symmetry was looked for, except any that an order of spins or orbitals brings, so the crystal may be unstable against one.", "The values with spin–orbit coupling rest on a further run, with no atom moved. All the others leave it out. With Pa to Cm we haven't tested the coupling's effect on the formation energy against measurement, and it can differ much between functionals and between programs.", "The hull is built from a list of measured and predicted phases of these elements, in the same method. Most of those were relaxed by a learned potential and then loosely by DFT, which in a few left the potential's cell as it was.", "In our tests the cohesive energies of Th to Cm missed by up to 1 eV per atom.", "A label such as O1 counts that element's sites, in the structure's order.", "The formation energy is relative to double hcp La, α-Np and O₂ molecules.", "Neptunium has no stable isotope, so this crystal is radioactive.", "Where empty 5f levels set the gap, that in r²SCAN can be far narrower than a hybrid functional's, and we haven't tested it against measurement.", "With spin–orbit coupling a gap in r²SCAN is usually too narrow, so it needn't be nearer the real one than the gap without."], "values": {"formation_energy_eV_per_atom": -3.119, "energy_above_hull_meV_per_atom": 9, "cohesive_energy_eV_per_atom": 6.33, "band_gap_eV": 1.41, "gap_is_direct": true, "least_direct_gap_eV": 1.41, "density_g_per_cm3": 6.35, "volume_Å3_per_atom": 17.03, "magnetic_order": "none", "formation_energy_with_spin_orbit_eV_per_atom": -3.171, "band_gap_with_spin_orbit_eV": 1.04, "least_direct_gap_with_spin_orbit_eV": 1.05, "dimensions_of_bonding": 3, "is_polar": false, "nearest_neighbours_Å": {"Np–O": 1.88, "La–O": 2.42}, "neighbours": {"La": "7 O at 2.42 to 2.59 Å [distorted LaO₇ pentagonal bipyramid]", "Np": "6 O (2 at 1.88, 2 at 2.00 and 2 at 2.16 Å) [NpO₆ octahedron, uneven bonds, angles 81 to 99°]", "O1": "2 Np at 2.16 Å (145° apart) and 1 La at 2.42 Å", "O2": "1 Np at 2.00 Å and 2 La at 2.45 and 2.59 Å", "O3": "1 Np at 1.88 Å and 1 La at 2.43 Å"}, "shortest_distances_of_other_pairs_Å": {"La–Np": 3.7}, "lowest_mixture_of_other_formulas": [{"formula": "La2Np2O9", "space_group": "P-1", "share_of_atoms": 0.929, "formation_energy_eV_per_atom": -3.366, "structure_is_by_analogy": true}, {"formula": "O2", "space_group": "C2/m", "share_of_atoms": 0.071, "formation_energy_eV_per_atom": -0.028, "structure_is_from": "the Materials Project"}], "energy_above_that_mixture_meV_per_atom": 9}, "structure": {"cell": {"a": 9.521, "b": 6.738, "c": 8.246, "beta": 115.68}, "sites": [["La", "4e", 0, 0.4559, 0.25], ["Np", "4a", 0, 0, 0], ["O", "4e", 0, 0.0969, 0.25], ["O", "8f", 0.0049, 0.2932, 0.9678], ["O", "8f", 0.2185, 0.0082, 0.6112]], "relaxed_in": "r²SCAN", "before_relaxation": {"source": "a guess, made by putting other elements into another crystal's structure, and relaxing or resizing it with learned potentials", "space_group": "C2/c", "cell": {"a": 9.511, "b": 6.729, "c": 8.244, "beta": 115.58}, "sites": [["La", "4e", 0, 0.4558, 0.25], ["Np", "4a", 0, 0, 0], ["O", "4e", 0, 0.0942, 0.25], ["O", "8f", 0.005, 0.2932, 0.9698], ["O", "8f", 0.2198, 0.0074, 0.6109]]}}, "notes_on_the_results": {"notes": ["Through its 7 O, La shares edges with 2 La and 2 Np, and corners with 4 Np. Through its 6 O, Np shares edges with 2 La, and corners with 4 La and 2 Np (Np–O–Np 145°).", "Another structure of this formula, one from Alexandria in space group Immm, lies 54 meV per atom above the crystal.", "The relaxed crystal is itself among the listed phases, one built by analogy with a form of LaPuO₅.", "No moments survive from a start with parallel spins.", "The band gap is direct, at a point near k = (0.54, 0, 0.01). The conduction bands are as low at the zone-boundary point k = (1, 0, 0), to within 0.01 eV. Here k is in the reciprocal axes of the conventional cell."]}, "run_times": {"relaxation_and_ground_state": ["The learned potential PET-OMat, first guess at the structure, which DFT may not use (14 atoms): 13 s on 4 vCPUs (Intel Xeon).", "r²SCAN single point, 2 runs (14 atoms): 23 s (30 k-points) and 68 s (48 k-points, spin-polarised) on 4 vCPUs (Intel Xeon).", "r²SCAN single point, 2 runs (14 atoms): 13 s (189 k-points) and 76 s (48 k-points, spin-polarised) on 16 vCPUs (Intel Xeon).", "r²SCAN relaxation (14 atoms, 48 k-points, 10 steps): 44 s on 16 vCPUs (Intel Xeon).", "r²SCAN single point with band energies (14 atoms, 45 k-points, bands at 108 k-points): 12 s on 16 vCPUs (Intel Xeon).", "r²SCAN single point with band energies (14 atoms, 45 k-points, bands at 21 k-points): 38 s on 4 vCPUs (Intel Xeon).", "r²SCAN+SOC single point with band energies, 2 runs (14 atoms, 30 k-points): 72 s (bands at 11 k-points) and 3.2 min (with a search for the band edges over many further k-points) on 16 vCPUs (Intel Xeon).", "Together these used 2.0 vCPU-hours."]}}